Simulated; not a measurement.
{"formula": "AuSn3As", "space_group": "C2/m", "property": "Bader charges", "method": {"name": "r²SCAN+rVV10, with Bader's analysis of the density", "program": "our DFT code", "known_error": "In our tests on over 100 crystals, our DFT code's and VASP's mean charges of an element differed by 0.01 e in the median, and by about 0.3 e at most, in perchlorates, where our DFT code's match a calculation with all the electrons."}, "notes": ["Sites are numbered by element in the order of the structure's list, and are given only where an element's atoms differ by 0.05 e or more.", "A Bader charge is not an oxidation state: in a salt it's usually smaller, and in an alloy it also counts how the atoms share the space.", "Our own script averages the atoms' charges, and gives any maximum of the density on a bond between two like atoms of a non-metal or metalloid to those atoms.", "Electrons between the atoms, as in an electride, count as an atom's unless the density has a maximum there.", "The values leave out spin–orbit coupling."], "values": {"mean_charges_e": {"Au": -1.04, "Sn": 0.56, "As": -0.64}, "charges_of_unlike_sites_e": {"Sn1": 0.51, "Sn2": 0.64, "Sn3": 0.53}, "mean_basin_volumes_Å3": {"Au": 26.6, "Sn": 26.1, "As": 33.5}}, "structure": {"cell": {"a": 17.735, "b": 4.035, "c": 8.647, "beta": 116.48}, "sites": [["Au", "4i", 0.135, 0, 0.3323], ["Sn", "4i", 0.0205, 0, 0.6801], ["Sn", "4i", 0.3034, 0, 0.4195], ["Sn", "4i", 0.4088, 0, 0.9005], ["As", "4i", 0.3702, 0, 0.1772]], "relaxed_in": "r²SCAN+rVV10", "starting_structure": "a calculated one from the Alexandria database"}, "ground_state": {"method": "r²SCAN+rVV10", "program": "our DFT code", "energy_above_hull_meV_per_atom": 66, "magnetic_order": "none"}, "run_times": {"this_property": ["Our DFT code, r²SCAN+rVV10 single point with Bader charges (10 atoms, 384 k-points): 22 s on 16 vCPUs (Intel Xeon)."]}}